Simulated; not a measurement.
{"material": "amorphous Ge₃₅Se₆₅", "nominal_atomic_percent": {"Ge": 35.0, "Se": 65.0}, "how_its_cells_were_made": "A learned potential (a NEP) cooled 6 melts of about 100 atoms (starting temperature 1200 K) at 0.7 K/ps, under 0.3 GPa, and another, PET-MAD, annealed them. VASP, in r²SCAN+rVV10 without spin, then relaxed each glass's atoms and volume at 0 K. The melts were cooled under a load, which was chosen to bring six trial glasses near their measured densities. So fast a quench leaves more disorder than a real glass has, and the composition may really crystallise or unmix.", "cell": "Number 4 of 6. One cell's values scatter about the glass's.", "atoms_in_the_cell": {"Ge": 35, "Se": 65}, "structure": {"method": "A learned potential's quench, last relaxed in r²SCAN+rVV10 by our DFT code.", "cubic_cell_side_angstrom": 14.377, "positions_angstrom": {"Ge": [[10.7, 11.32, 2.42], [2.54, 7.68, 2.53], [12.78, 14.08, 9.48], [5.16, 0.13, 7.73], [14.25, 10.2, 2.2], [2.0, 13.36, 6.06], [12.67, 5.22, 12.65], [8.27, 1.35, 13.33], [2.32, 9.31, 10.46], [2.88, 12.19, 12.89], [0.96, 2.42, 5.06], [7.97, 7.54, 11.1], [4.59, 6.96, 10.59], [10.94, 2.37, 10.91], [11.17, 2.75, 0.26], [10.28, 5.61, 5.74], [0.62, 0.19, 12.78], [10.36, 12.88, 8.06], [5.09, 2.34, 0.66], [7.72, 7.98, 0.27], [1.65, 5.73, 11.04], [7.39, 7.26, 7.09], [9.51, 7.64, 2.76], [14.15, 5.29, 5.75], [7.89, 0.03, 5.3], [7.74, 10.86, 12.33], [7.22, 11.22, 6.67], [1.41, 11.89, 1.21], [13.41, 8.06, 10.24], [10.35, 8.41, 11.35], [1.29, 9.57, 5.32], [7.65, 14.05, 10.03], [3.2, 0.24, 2.94], [10.25, 14.37, 2.59], [3.98, 5.01, 1.79]], "Se": [[12.45, 4.74, 0.57], [3.13, 0.1, 12.58], [2.27, 7.73, 12.25], [2.81, 0.33, 7.82], [6.73, 5.39, 5.77], [1.12, 14.17, 1.85], [6.06, 9.12, 6.45], [3.59, 11.22, 0.59], [12.28, 2.01, 9.0], [0.53, 4.43, 12.66], [3.64, 12.87, 4.46], [8.57, 4.09, 6.42], [5.14, 0.17, 1.61], [0.01, 6.13, 9.39], [3.08, 9.64, 3.72], [2.84, 5.69, 3.77], [3.12, 2.31, 4.09], [12.09, 1.32, 1.92], [10.74, 5.71, 3.43], [6.94, 9.57, 10.5], [10.12, 10.52, 12.41], [9.98, 9.65, 3.95], [8.61, 1.4, 3.51], [8.97, 3.41, 0.2], [11.35, 8.46, 9.2], [3.75, 11.11, 10.98], [3.41, 8.25, 8.7], [10.94, 4.77, 11.13], [12.16, 5.17, 7.1], [0.12, 10.11, 10.07], [9.34, 0.44, 7.16], [0.35, 7.94, 1.61], [7.14, 7.39, 2.48], [7.24, 6.14, 9.3], [6.84, 13.01, 12.25], [6.04, 2.38, 12.93], [3.56, 4.69, 10.26], [9.28, 12.75, 1.12], [5.63, 1.12, 9.77], [10.72, 13.26, 10.39], [1.27, 3.86, 6.95], [7.45, 12.21, 4.54], [13.79, 3.84, 3.87], [5.94, 1.25, 5.79], [6.06, 3.97, 2.14], [11.38, 12.91, 4.07], [9.29, 10.81, 7.75], [0.51, 11.92, 13.32], [2.95, 3.35, 0.42], [0.03, 0.27, 5.46], [13.65, 10.43, 4.46], [5.6, 12.18, 8.08], [1.78, 11.17, 7.07], [9.57, 7.78, 6.4], [10.08, 7.97, 0.5], [12.52, 7.72, 12.55], [4.1, 7.2, 0.81], [12.65, 12.68, 7.52], [1.18, 7.34, 6.26], [6.8, 10.13, 0.0], [0.54, 13.88, 10.36], [11.95, 1.4, 12.82], [12.38, 10.74, 0.85], [7.12, 6.36, 12.98], [8.58, 2.07, 10.8]]}}, "density": {"method": "The volume that VASP's r²SCAN+rVV10 gave after the learned potential's quench.", "known_error": "It was about 4% under the measured density in 32 chalcogenide glasses and films.", "g_per_cm3": 4.29}, "thermal_conductivity": {"method": "Calculated by the harmonic theory of Allen and Feldman, in r²SCAN+rVV10 without spin, by our plane-wave PAW DFT code. That relaxed the cell's atoms again at its volume, to 0.003 eV/Å, and found its force constants by perturbation theory, at 300 eV and Γ. They were interpolated to 4×4×4 wavevectors, with the long-ranged forces of the Born charges. A mode's diffusivity sums its couplings to the others by the heat flux, and we gave that sum's delta function a Gaussian's standard deviation of 0.41 meV, which is four spacings of the lower half of the modes. The modes have Bose–Einstein statistics, and the structure is frozen at every temperature. Anharmonicity, the long free paths of sound waves, any electrons' heat and a film's interfaces are left out.", "known_error": "It usually reads low, and it failed its check on changes. For about 35 chalcogenide glasses and films at room temperature, it gave a median of about 0.75 of the measured value, and 0.6 to 1.15 for eight in ten. Most bulk selenides read about 0.7, as did Ge₂Sb₂Te₅, the best-measured film, while one laboratory's films and two Te-rich glasses mostly read high. It followed the changes among bulk Ge–Ga–Se glasses, but among like tellurides it did worse than assuming none. Other temperatures are unchecked, and many such glasses soften or crystallise below 600 K.", "at_300_k_w_per_m_k": 0.16, "along_x_y_and_z_at_300_k_w_per_m_k": [0.164, 0.167, 0.148], "by_temperature_w_per_m_k": {"100 K": 0.139, "150 K": 0.15, "200 K": 0.155, "250 K": 0.158, "300 K": 0.16, "400 K": 0.161, "500 K": 0.162, "600 K": 0.163}}, "dielectric_response": {"method": "Perturbation theory in r²SCAN+rVV10 by our DFT code, on one shifted k-point, with the ions' part from the harmonic modes at Γ. One soft mode can dominate that part in a cell.", "known_error": "These weren't checked against measurements, and defect levels in a quenched cell's gap can inflate them. In 99 chalcogenide cells the electronic constant was a median 6% above that of a method in VASP, and the static one 9%. In this cell, the program warned that the k-points may be too few for this response.", "electronic_dielectric_constant": 6.68, "static_dielectric_constant": 10.3, "mean_born_charges_e": {"Ge": 2.36, "Se": -1.27}}, "run_times": ["r²SCAN+rVV10 relaxation, perturbation theory with a field and Allen–Feldman sums in our DFT code (100 atoms): 1,225 s on 16 vCPUs (AMD EPYC)."]}